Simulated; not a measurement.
{"formula": "MoO3", "space_group": "Pnma", "property": "point defect", "of": {"defect": "Sb on Mo's site"}, "method": {"name": "r²SCAN+rVV10 supercell at one k-point, searched from several starting structures in PBEsol, corrected for its size, and set against HSE06's band edges, with the energies of the states that are stable or nearly so from a larger supercell of 256 atoms", "program": "VASP 6.6.1, with our DFT code for the band edges and the permittivity, and pydefect 0.10.1 for the correction", "known_error": "Twenty-four acceptors' levels were 0.26 eV from measured ones on average, and mostly too deep; formation energies were 0.5 eV off for Schottky and Frenkel pairs, nearly all in halides, and a like calculation of neutral oxygen vacancies was 0.8 eV off; those tests had no larger supercell, with which 21 acceptors' error fell from 0.22 to 0.16 eV."}, "notes": ["Charges from +3 to −1 were calculated, in a supercell of 128 atoms whose images lie 10.7 Å apart. There, at one mean-value k-point, away from Γ, VASP relaxed 29 defect structures with PBEsol, and then, with r²SCAN+rVV10, the best at each charge that the defect held. A relaxation stops, often at its first step in the second functional, once it is predicted to gain under 4 meV more in the first or 8 meV in the second, and that gain is counted. One that runs out of steps may have up to 50 meV left. The size correction (after Kumagai and Oba) uses a static permittivity of 7 to 29 by axis.", "The remaining notes are on the crystal's structure and ground state.", "A real form can lie above another if it is made at high pressure or temperature. DFT can also misrank two forms, as r²SCAN puts rutile above anatase, and hcp Co above bcc.", "The gap in r²SCAN+rVV10 is typically 20 to 30% too narrow, by our tests."], "caution": "Some of these results are doubtful; see the notes after them.", "structure": {"cell": {"a": 13.767, "b": 3.677, "c": 3.906}, "sites": [["Mo", "4c", 0.105, 0.25, 0.0779], ["O", "4c", 0.0889, 0.25, 0.5206], ["O", "4c", 0.2256, 0.25, 0.0345], ["O", "4c", 0.4338, 0.25, 0.4999]], "relaxed_in": "r²SCAN+rVV10", "starting_structure": "a measured one from the Crystallography Open Database"}, "values": {"host_band_gap_eV": 3.27, "stable_charges": [3, 2, 1, 0, -1], "transition_levels": [{"charges": "+3/+2", "above_valence_band_eV": 0.38, "below_conduction_band_eV": 2.9}, {"charges": "+2/+1", "above_valence_band_eV": 0.97, "below_conduction_band_eV": 2.31}, {"charges": "+1/0", "above_valence_band_eV": 1.07, "below_conduction_band_eV": 2.21}, {"charges": "0/-1", "above_valence_band_eV": 2.04, "below_conduction_band_eV": 1.23}], "formation_energy_with_fermi_level_at_valence_band_top_eV": {"+3": -0.02, "+2": 0.36, "+1": 1.32, "0": 2.39, "-1": 4.44}, "formation_energy_with_fermi_level_in_mid_gap_eV": 2.39, "growth_for_these_energies": {"chemical_potentials_from_elements_at_0_K_eV": {"Sb": -3.21, "Mo": -5.86}, "in_equilibrium_with": ["solid Mo₉O₂₆ from the Materials Project", "solid Sb₂O₅"]}, "unpaired_electrons": {"+3": 0, "+2": 1, "+1": 0, "0": 1, "-1": 0}, "capture_of_a_carrier": {"charge_before": -1, "captures": "hole", "zero_phonon_line_eV": 2.04, "relaxation_energy_eV": 0.95, "mean_phonon_energy_meV": 63, "huang_rhys_factor": 15.0, "classical_barrier_to_nonradiative_capture_eV": 0.32, "emission_peak_if_radiative_eV": 1.1, "emission_width_at_300_K_eV": 0.63}}, "ground_state": {"method": "r²SCAN+rVV10", "program": "our DFT code", "energy_above_hull_meV_per_atom": 24, "magnetic_order": "none"}, "notes_on_the_results": {"notes": ["Aligned by the mean electrostatic potential, HSE06's valence-band top lies 0.65 eV below r²SCAN+rVV10's, and its conduction-band bottom 0.31 eV above r²SCAN+rVV10's, whose gap is 2.32 eV with the supercell's settings. Unless it is said below, a deep level stays put while those edges move, so its depth changes by that edge's shift.", "With r²SCAN+rVV10, VASP also relaxed the states that are stable or nearly so in a larger supercell, of 256 atoms whose images lie 15.6 Å apart, and corrected them likewise. That changed their energies by +0.28 eV at +3, −0.05 eV at +2, −0.05 eV at +1, −0.01 eV at 0 and 0.00 eV at −1. The results include those changes, while the structures, the relaxation that follows a capture and any other state's energy are the first cell's. Counting from the valence-band top, the first cell alone gave (+3/+2) at 0.71 eV; (+2/+1) at 0.97 eV; (+1/0) at 1.03 eV; (0/−1) at 2.03 eV. A still larger cell might move (+3/+2) by up to as much again, either way.", "At a charge of −1, it has 5 O at 1.82 to 2.16 Å, where Mo had 5 O at 1.67 to 2.19 Å. At a charge of 0, with one unpaired electron and 84% of the atoms' spin on one O, it has 6 O at 1.89 to 2.09 Å, where Mo had 5 O at 1.67 to 2.19 Å. At a charge of +1, it has 6 O at 1.92 to 2.02 Å, where Mo had 4 O at 1.67 to 1.94 Å, and lies 0.5 Å off the site, and one O atom has moved 1.0 Å off its site. At a charge of +2, with one unpaired electron and 87% of the atoms' spin on two O, it has 6 O at 1.87 to 2.13 Å, where Mo had 4 O at 1.67 to 1.94 Å, and lies 0.6 Å off the site, and one O atom has moved 1.2 Å off its site. At a charge of +3, it has 6 O at 1.94 to 2.21 Å, where Mo had 5 O at 1.67 to 2.19 Å (of which 2 O are now 2.78 to 3.48 Å away), and lies 1.8 Å off the site, and one O atom has moved 1.5 Å off its site.", "By these energies the crystal can't form from O₂ at 1000 K and 1 bar (−1.10 eV for O), so the growth that needs the least of that gas is taken, whether or not it is the best.", "At a charge of −1 the defect can capture a hole from the valence-band top, which frees 2.04 eV. The atoms then move, by 3.2 amu^½ Å in mass-weighted distance, and give 0.95 eV to phonons, so the emission peaks at 1.10 eV. Of that relaxation, 0.20 eV is the correction for the cell's size, mostly for the ions' polarisation beyond it. The motion and its forces are only those within the cell. By the forces that set off that motion, the phonons' mean energy is 63 meV, and so the Huang–Rhys factor is 15. That makes the band 0.57 eV wide at half its height in the cold, and 0.63 eV at 300 K. The two states' parabolas cross 0.32 eV up, which is the classical barrier to capture without light. Any error in HSE06's gap passes into these energies. Stiff modes rule the phonons' mean energy, so the Huang–Rhys factor is a lower bound. In our tests in GaN, this method's emission peaks were 0.15 to 0.9 eV too low.", "With the Fermi level less than 0.01 eV above the valence-band top its energy is below zero, so it would form until it had pushed the Fermi level back.", "The level (+3/+2) lies inside r²SCAN's own valence band, and would leave the gap if it moved with that edge to HSE06's. The charge +1 is stable by only 0.05 eV, which is within this method's error, so it may not be stable at all. This Sb has no valence electron left to give once the defect's charge is −1, so at +1 and +3 the further holes are on the host's atoms, some of which may have formed a new bond. Only the nearest neighbours are listed, so longer bonds may be left out. In such a compound of Mo, HSE06's gap may be too wide as well as too narrow, and the levels' depths err with it. The edges' error also passes into the formation energies of charged states, and of those with a shallow or localised carrier.", "The remaining notes are on the crystal's structure and ground state.", "The crystal lies 24 meV per atom above another structure of this formula, in space group P2_1/c."]}, "run_times": {"this_property": ["Our DFT code, r²SCAN single point, 2 runs (16 atoms): 12 s (50 k-points) and 14 s (196 k-points) on 4 vCPUs (Intel Xeon).", "Our DFT code, r²SCAN single point with band energies, 3 runs (16 atoms): from 7 s (50 k-points, bands at 8 k-points) to 12 s (120 k-points, bands at 4 k-points) on 4 vCPUs, summing to 29 s.", "Our DFT code, HSE06 single point with band energies (16 atoms, 50 k-points, bands at 5 k-points): 41 s on 16 vCPUs (AMD EPYC).", "Our DFT code, r²SCAN DFPT Γ-point phonons, permittivity and Born charges with their ground state (16 atoms, 50 k-points, further k-points of its own for the field's response): 2.6 min on 4 vCPUs (Intel Xeon Platinum 8488C).", "pydefect, finite-size charge corrections, 35 runs: 2 to 5 s each on 4 vCPUs, summing to 2.0 min.", "Its runs, timed or not, include those on the perfect crystal, and any on an element, but not those behind its hull of competing phases."]}}